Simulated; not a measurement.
{"formula": "CoPd4Pt", "space_group": "C2/m", "property": "electric field gradients and quadrupole couplings", "method": {"name": "r²SCAN", "program": "our DFT code", "known_error": "These runs use our DFT code's usual PAW data, as the ground state did."}, "notes": ["The gradients are for atoms at rest. Vzz is the tensor's principal value of largest size. A coupling is the size of eQVzz/h, for the isotope's tabulated quadrupole moment Q (Stone, IAEA, INDC(NDS)-0833, 2021). A site's number counts its element's sites in the structure's order.", "Spin–orbit coupling is left out, which can move the gradients at and beside Pt. In our tests it moved some heavy elements' by next to nothing, and Bi's in Bi₂Se₃ by over half.", "We haven't compared a gradient at Pt with measurement, so the known error doesn't cover it.", "The gradients are those of the magnetic state, whose order, uneven filling of the orbitals or slight distortion can give a site a gradient or an asymmetry that the structure's symmetry forbids. Where it makes a site's atoms differ, the largest is given. An NQR line leaves out the hyperfine field of that order, which would split it.", "The remaining notes are on the crystal's structure and ground state.", "r²SCAN puts the magnetic metals Cr, Fe and Co too low in energy beside many of their compounds, so one that has been made can seem unstable, most of all where that element is among its competing phases.", "r²SCAN can give a metal moments that are too large, or that the real one lacks, and can choose the wrong order."], "caution": "Some of these results are doubtful; see the notes after them.", "values": {"sites": {"Co": {"Vzz_1e21_V_per_m2": -0.82, "asymmetry": 0.77, "isotope": "59Co", "quadrupole_coupling_size_MHz": 8.37, "highest_NQR_line_MHz": 1.68}, "Pd1": {"Vzz_1e21_V_per_m2": -0.42, "asymmetry": 0.65, "isotope": "105Pd", "quadrupole_coupling_size_MHz": 6.78, "highest_NQR_line_MHz": 1.9}, "Pd2": {"Vzz_1e21_V_per_m2": 1.25, "asymmetry": 0.15, "isotope": "105Pd", "quadrupole_coupling_size_MHz": 20.0, "highest_NQR_line_MHz": 5.98}, "Pt": {"Vzz_1e21_V_per_m2": -3.71, "asymmetry": 0.79, "Vzz_axis": "at 55° to its shortest bond (to Pd)"}}}, "structure": {"cell": {"a": 4.745, "b": 8.248, "c": 4.726, "beta": 109.25}, "sites": [["Co", "2a", 0, 0, 0], ["Pd", "4g", 0, 0.3348, 0], ["Pd", "4h", 0, 0.1646, 0.5], ["Pt", "2d", 0, 0.5, 0.5]], "relaxed_in": "r²SCAN", "starting_structure": "a calculated one from the Alexandria database"}, "ground_state": {"method": "r²SCAN", "program": "our DFT code", "energy_above_hull_meV_per_atom": 23, "magnetic_order": "ferromagnetic"}, "notes_on_the_results": {"notes": ["By Löwdin's projections in our DFT code, Pt's d orbitals hold 9.01 electrons, and dxy + dx²−y² − (dxz + dyz)/2 − dz² is +0.01, with z along the axis of Vzz. These counts move charge from anions to cations, so they compare only between sites with like neighbours, and to about 0.03 electron. A positive imbalance makes Vzz more positive, but uneven p orbitals, which aren't counted, often outweigh it.", "The gradient at Pd1, Pd2 and Pt is what is left of large parts that cancel. In our repeats of gradients over 0.3 × 10²¹ V/m² that passed our other checks, our DFT code's and VASP's sizes differed by over a quarter at 3 of 36 sites of Pd.", "At Co, Pd1 and Pd2, a coarser mesh of k-points may change the gradient by up to a quarter, or by 0.04 × 10²¹ V/m² where it is small."]}, "run_times": {"this_property": ["Our DFT code, r²SCAN single point with electric field gradients (6 atoms, 4,500 k-points, spin-polarised): 1.9 min on 16 vCPUs (Intel Xeon).", "Our DFT code, r²SCAN single point with electric field gradients on a coarser k-mesh as a check (6 atoms, 2,304 k-points, spin-polarised): 67 s on 16 vCPUs (Intel Xeon).", "Our DFT code, r²SCAN single point (6 atoms, 972 k-points, spin-polarised): 69 s on 16 vCPUs (AMD EPYC).", "Together these used 67 vCPU-minutes."]}}